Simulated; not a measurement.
{"formula": "MgVO2", "space_group": "Fd-3m", "property": "electronic permittivity and Born charges", "method": {"name": "HSE06 perturbation theory, with the ions held, on the structure from r²SCAN+U (U = 1 eV on V), in its magnetic order and averaged over that order's domains", "program": "dft", "known_error": "In our tests of HSE06 on 15 magnetic insulators, beside four in which it gave no value or didn't finish, the electronic permittivity was typically 6% from the measured one, and no crystal's mean error was much over 10%, except in two compounds of Eu, whose values were 20 and 51% too high."}, "notes": ["The indices and the reflectance, at normal incidence, hold well below the gap and above the vibrations, and the polarisability is by Clausius and Mossotti's relation.", "Tensors have x along a and y in the plane of a and b, and a Born tensor is that of the atom at its site's listed position, with a row for each direction of the field.", "The structure's stability wasn't tested in HSE06.", "The remaining notes are on the crystal's structure and ground state.", "In our tests on oxides, the gap in r²SCAN with a U missed measured ones by 0.5 eV on average, and was about as often too wide as too narrow.", "r²SCAN+U can choose the wrong magnetic order, or give one to a crystal that really has none."], "caution": "The crystal's structure or ground state is in some doubt; see the notes after the results.", "structure": {"origin_choice": 2, "cell": {"a": 8.526}, "sites": [["Mg", "16c", 0, 0, 0], ["V", "16d", 0.5, 0.5, 0.5], ["O", "32e", 0.2459, 0.2459, 0.2459]], "relaxed_in": "r²SCAN+U (U = 1 eV on V)", "starting_structure": "a calculated one from the Open Quantum Materials Database"}, "values": {"electronic_permittivity": 4.05, "refractive_index": 2.01, "principal_refractive_indices": [2.013, 2.013, 2.013], "birefringence": 0.0, "reflectance_below_the_gap": 0.113, "electronic_polarisability_Å3_per_formula_unit": 4.66, "electronic_permittivity_tensor": [[4.05, 0, 0], [0, 4.05, 0], [0, 0, 4.05]], "born_charges_e": [{"site": "Mg", "mean": 2.23, "tensor": [[2.23, -0.16, -0.16], [-0.16, 2.23, -0.16], [-0.16, -0.16, 2.23]]}, {"site": "V", "mean": 1.76, "tensor": [[1.76, 0.12, 0.12], [0.12, 1.76, 0.12], [0.12, 0.12, 1.76]]}, {"site": "O", "mean": -1.99, "tensor": [[-1.99, 0.01, 0.01], [0.01, -1.99, 0.01], [0.01, 0.01, -1.99]]}]}, "ground_state": {"method": "r²SCAN+U", "program": "dft", "energy_above_hull_meV_per_atom": 3, "magnetic_order": "antiferromagnetic"}, "notes_on_the_results": {"notes": ["The remaining notes are on the crystal's structure and ground state.", "The lowest calculated mixture of competing phases rests on the fitted energy of V, with which that metal's compounds are usually off by 0.1 eV for each of its atoms, and seldom by over 0.3. Alloys and other metal-rich compounds of V are left out in r²SCAN+U, and one of them might lower the mixture.", "In its magnetic order, a distortion shifts atoms by up to 0.03 Å, which is averaged out in the structure that is given."]}, "run_times": {"this_property": ["HSE06 single point (32 atoms, 18 k-points, spin-polarised): 37 s on 16 vCPUs (AMD EPYC).", "HSE06 DFPT permittivity and Born charges with their ground state (32 atoms, 18 k-points, further k-points of its own for the field's response, spin-polarised): 3.9 min on 32 vCPUs (AMD EPYC).", "Together these used 2.3 vCPU-hours."]}}